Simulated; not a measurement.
{"formula": "Y3Ga5O12", "space_group": "Ia-3d", "property": "the elastic constants, and the bulk, shear and Young's moduli, in HSE06+D3", "method": {"name": "small strains in HSE06, starting from the crystal as relaxed in HSE06+D3", "program": "dft", "run_in": "HSE06+D3", "as_run": ["The DFT code strained the relaxed crystal in HSE06+D3. Its stresses are corrected for a coarse k-mesh by runs of r²SCAN+rVV10."], "in_general": "The crystal is relaxed in HSE06, with D3 dispersion if its ground state is in HSE06+D3 or has layers, chains or molecules, and strained slightly along each independent direction, in its magnetic order. Each cell's atoms are relaxed on a coarse k-mesh, and r²SCAN's change of stress on a fine one corrects for that, except in magnetic, correlated or nearly gapless insulators. The moduli are Hill's means at 0 K. The DFT code relaxes the crystal and each strained cell's atoms, and gives the stresses. Our own scripts combine them and fit the constants."}, "notes": ["The DFT code strained the relaxed crystal in HSE06+D3. Its stresses are corrected for a coarse k-mesh by runs of r²SCAN+rVV10."], "structure": {"cell": {"a": 12.188}, "sites": [["Y", "24c", 0.125, 0, 0.25], ["Ga", "16a", 0, 0, 0], ["Ga", "24d", 0.375, 0, 0.25], ["O", "96h", 0.0276, 0.056, 0.65]], "relaxed_in": "HSE06+D3", "starting_structure": "a measured one from the Crystallography Open Database"}, "values": {"bulk_modulus_in_HSE06+D3_in_GPa": 183, "shear_modulus_in_HSE06+D3_in_GPa": 94, "Young's_modulus_in_HSE06+D3_in_GPa": 240}, "notes_on_the_results": {"notes": ["Elastic constants in GPa (atoms relaxed under strains of about 1%): C₁₁ = 301, C₁₂ = 124, C₄₄ = 97.2.", "A polycrystal, by Hill's mean: bulk modulus 183 GPa, shear modulus 93.6 GPa, Young's modulus 240 GPa, Poisson's ratio 0.28.", "Held at HSE06+D3's lattice and not its own, and with its atoms relaxed, r²SCAN+rVV10 gives a bulk modulus of 193 GPa and a shear modulus of 92.4 GPa."]}, "run_times": {"this_calculation": ["r²SCAN+rVV10 relaxation in a fixed cell for the elastic constants, 3 runs (80 atoms, 3×3×3 k-mesh): from 1.8 min (4 steps) to 4.2 min (6 steps) on 16 vCPUs (Intel Xeon), summing to 9.8 min.", "HSE06+D3 relaxation in a fixed cell for the elastic constants, 2 runs (80 atoms, 2 k-points, 5 steps): 8.0 to 9.0 min each on 16 vCPUs (AMD EPYC).", "r²SCAN+rVV10 single point for the elastic constants, 2 runs (80 atoms, 2 k-points): 65 s each on 4 vCPUs (AMD EPYC).", "r²SCAN+rVV10 single point for the elastic constants, 2 runs (80 atoms, 3×3×3 k-mesh): 24 to 68 s each on 16 vCPUs.", "Together these used 7.7 vCPU-hours."]}}